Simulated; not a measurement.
{"formula": "ZnGa3ON3", "space_group": "P1", "property": "point defect", "of": {"defect": "O vacancy", "site": ["O", "1a", 0.4846, 0.4846, 0.7016]}, "method": {"name": "DD-RSH-CAM supercell at one k-point, with the atoms held where r²SCAN left them after a search in PBEsol, and corrected for its size", "program": "VASP 6.6.1, with our DFT code for the band gap and the permittivities, and pydefect 0.10.1 for the correction", "known_error": "Seven anion vacancies' levels were 0.2 eV from measured ones on average."}, "notes": ["The remaining notes are on the crystal's structure and ground state.", "The gap of an oxide of Zn, Cd, In or tetravalent Sn in r²SCAN is often half the real one."], "caution": "Some of these results are doubtful; see the notes after them.", "structure": {"cell": {"a": 6.395, "b": 6.395, "c": 10.393, "alpha": 90.03, "beta": 90.05, "gamma": 119.99}, "sites": [["Zn", "1a", 0, 0, 0], ["Zn", "1a", 0.1609, 0.8238, 0.2469], ["Zn", "1a", 0.4902, 0.496, 0.4992], ["Zn", "1a", 0.6615, 0.8387, 0.7503], ["Ga", "1a", 0.1494, 0.3239, 0.7559], ["Ga", "1a", 0.1569, 0.3376, 0.2557], ["Ga", "1a", 0.1579, 0.8303, 0.7543], ["Ga", "1a", 0.4832, 0.9973, 0.0055], ["Ga", "1a", 0.4829, 0.487, 0.0044], ["Ga", "1a", 0.5011, 0.0031, 0.5057], ["Ga", "1a", 0.6481, 0.828, 0.2561], ["Ga", "1a", 0.6577, 0.3231, 0.7541], ["Ga", "1a", 0.6584, 0.3285, 0.2543], ["Ga", "1a", 0.983, 0.4841, 0.5039], ["Ga", "1a", 0.985, 0.0023, 0.5061], ["Ga", "1a", 0.9913, 0.4963, 0.0042], ["O", "1a", 0.1554, 0.8286, 0.4501], ["O", "1a", 0.4846, 0.4846, 0.7016], ["O", "1a", 0.6442, 0.8216, 0.9498], ["O", "1a", 0.9831, 1.0011, 0.1995], ["N", "1a", 0.1498, 0.326, 0.4403], ["N", "1a", 0.1599, 0.338, 0.9402], ["N", "1a", 0.16, 0.8228, 0.9407], ["N", "1a", 0.4841, 0.9993, 0.69], ["N", "1a", 0.4898, 0.4957, 0.1915], ["N", "1a", 0.4992, 0.0016, 0.1899], ["N", "1a", 0.6564, 0.3294, 0.9406], ["N", "1a", 0.6594, 0.3262, 0.4404], ["N", "1a", 0.6602, 0.8367, 0.441], ["N", "1a", 0.9837, 0.4865, 0.19], ["N", "1a", 0.9896, 0.4962, 0.6905], ["N", "1a", 0.9998, 0.9996, 0.6908]], "relaxed_in": "r²SCAN", "starting_structure": "a calculated one from the Open Quantum Materials Database"}, "values": {"host_band_gap_eV": 3.21, "stable_charges": [2, 1, 0], "further_charges_may_be_stable": true, "transition_levels": [{"charges": "+2/+1", "above_valence_band_eV": 1.43, "below_conduction_band_eV": 1.78}, {"charges": "+1/0", "above_valence_band_eV": 1.44, "below_conduction_band_eV": 1.76}]}, "ground_state": {"method": "r²SCAN", "program": "our DFT code", "energy_above_hull_meV_per_atom": 32, "magnetic_order": "none"}, "notes_on_the_results": {"notes": ["Charges from +2 to 0 were calculated, in a supercell of 96 atoms whose images lie 11.1 Å apart. There, at one mean-value k-point, away from Γ, VASP relaxed nine defect structures with PBEsol, and then, with r²SCAN, the best at each charge that the defect held. A relaxation stops, often at its first step in the second functional, once it is predicted to gain under 4 meV more in the first or 8 meV in the second, and that gain is counted. One that runs out of steps may have up to 50 meV left. The size correction (after Kumagai and Oba) uses a static permittivity of 9.6 to 10.9 by axis. Of three sites it is on the one that is lowest at a charge of +2, by 0.06 and 0.63 eV in PBEsol. Its other charges were started only there, and on another site its levels may differ. Of the four sites that O has, only three were calculated.", "VASP then ran DD-RSH-CAM on three of the defect's structures and on the perfect cell, with the atoms held. Those are the states that were stable in r²SCAN or might become so, and the hybrid hasn't tested any other charge. The valence-band top is the perfect cell's highest level, moved by r²SCAN's step from its k-point to the true top, and the gap of 3.2 eV is DD-RSH-CAM's by our DFT code. DD-RSH-CAM's share of exact exchange falls from 100% at short range to 19% at long range, which is the inverse of the crystal's electronic permittivity, and is half way between at 0.3 Å.", "As the Fermi level rises through the gap, the defect's charge goes from +2 to +1, then 0. (+2/+1) lies 1.43 eV above the valence-band top and 1.78 eV below the conduction-band bottom. (+1/0) lies 1.44 eV above the valence-band top and 1.76 eV below the conduction-band bottom. No negative state was found to be stable in the gap.", "Counting from the valence-band top, the study from r²SCAN's energies, in HSE06's gap of 2.6 eV, has (+2/0) at 0.90 eV. That puts (+2/0) 1.71 eV below HSE06's conduction-band bottom.", "At a charge of +2, its 2 nearest Ga (at first 1.94 Å away) move about 0.35 Å outwards, and its 2 nearest Zn (at first 2.02 to 2.10 Å away) move about 0.25 Å outwards. At a charge of +1, with one unpaired electron and 53% of the atoms' spin on two Ga, one Zn and three N, its 2 nearest Ga (at first 1.94 Å away) move about 0.1 Å outwards, and its 2 nearest Zn (at first 2.02 to 2.10 Å away) move about 0.05 Å outwards. At a charge of 0, its 2 nearest Ga (at first 1.94 Å away) move about 0.1 Å inwards, and its 2 nearest Zn (at first 2.02 to 2.10 Å away) move about 0.15 Å inwards.", "No run was made at a negative charge, since the search stops where PBEsol shows no level of the defect's own for more electrons, so such a state isn't ruled out.", "The charge +1 is stable by only 0.01 eV, which is within this method's error, so it may not be stable at all. In our tests on nine oxides of Zn, Cd or main-group metals, DD-RSH-CAM's gap was always wider than the measured one, by 0.7 eV on average. So this gap may be too wide, and levels may lie nearer one edge or both than is given."]}, "run_times": {"this_property": ["Our DFT code, r²SCAN DFPT permittivity and Born charges with their ground state (32 atoms, 60 k-points, 120-point k-mesh for the density and further k-points of its own for the field's response): 13 min on 16 vCPUs (Intel Xeon).", "Our DFT code, RPA@r²SCAN dielectric matrix at one q-point with its ground state (32 atoms, 4 k-points, 1,536 empty bands, 150 eV screening cutoff): 2.6 min on 16 vCPUs (AMD EPYC).", "Our DFT code, DD-RSH-CAM single point (32 atoms, 32 k-points): 7.5 min on 16 vCPUs (AMD EPYC).", "Our DFT code, r²SCAN single point (32 atoms, 32 k-points): 27 s on 4 vCPUs (Intel Xeon 6975P-C).", "Our DFT code, HSE06 single point (32 atoms, 32 k-points): 8.1 min on 16 vCPUs (AMD EPYC).", "Our DFT code, r²SCAN single point with band energies (32 atoms, 60 k-points, bands at 4 k-points): 56 s on 16 vCPUs (Intel Xeon).", "Our DFT code, r²SCAN DFPT Γ-point phonons, permittivity and Born charges with their ground state (32 atoms, 60 k-points, 120-point k-mesh for the density and further k-points of its own for the field's response): 13 min on 16 vCPUs (AMD EPYC).", "pydefect, finite-size charge corrections, 10 runs: 2 to 3 s each on 4 vCPUs (AMD EPYC), summing to 28 s.", "Its runs, timed or not, include those on the perfect crystal, and the semilocal search for the defect's structures."]}}